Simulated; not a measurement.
{"material": "amorphous Ti₀.₈Ga₀.₂O₁.₉ on GaN", "family": "amorphous insulators on GaN and silicon carbide", "design": {"channel": "GaN", "host": "Ti", "guest": "Ga", "share": 0.2, "nitrogen": 0}, "what": "one cell of amorphous Ti₀.₈Ga₀.₂O₁.₉", "formula": "Ga8Ti32O76", "method": "Quenched from the melt with the learned potential PET-MAD, which also gave the vibrations, and relaxed with its cell in r²SCAN (our DFT code). The gap with vibrations is from one snapshot, so its difference from the gap at rest is noisy. A gap is at Γ. It passes over one filled level for every 20 anions, and up to as many empty ones that are spread over fewer than ten atoms. The number of empty levels that are passed over is 0 in r²SCAN, 0 in HSE06, and in dielectric-dependent PBE0 0 at rest and 1 in the snapshot. So those four gaps may not all end on the same level. With no empty level passed over in each, and the same filled ones, the gaps would be 3.45, 4.63, 5.42 and 5.06 eV. Our DFT code is version 0.2.0, and VASP is version 6.6.1, in our patched build r10. PET-MAD gives forces in two ways, as the gradient of its energy and by a quicker direct prediction, which needn't agree with it. This cell was quenched with the gradient, and the glasses in the method's own check against measurements with the direct forces. The optical permittivity is from r²SCAN in VASP.", "check_against_measurements": {"summary": "Barriers for holes were compared with 18 photoemission values from three groups, mostly of simple oxides on GaN. A change of insulator within one group's values was 0.63 eV off, against 1.03 eV for predicting no change, but among the metal oxides alone it was hardly better than predicting no change. Barriers for electrons failed the same check (1.6 eV off, no better than no change), and oxynitrides, the interface's own dipole and the other properties are unchecked.", "properties": {"barrier for holes": {"bar": "missed, with an error in a change of 0.63 eV, where 0.5 was allowed and predicting no change gives 1.03", "least_change_taken_as_resolved": "0.65 eV"}}, "failed": {"barrier for electrons": "an error in a change of 1.63 eV, against a bar of 0.50 and 1.60 for predicting no change"}}, "known_limit": "Against 12 measured cases on GaN and SiC, ten of this method's conduction edges were within about 0.8 eV, as often high as low. MgO's was about 3 eV too low, and that of an oxide of Al and Ti 1.5 eV too high. So a change in the barrier for electrons between insulators was no better than predicting none.", "caveats": ["By our own rule, a cell is partly crystallised if its cations' strongest Bragg peak is over half a perfect crystal's. Glassy ones have 0.15 to 0.4 of it, and some lie between.", "The hybrid's gaps of these glasses can miss those of real films by about 2 eV either way. Silica's is 9.9 eV against a measured 8.9 (Afanas'ev and Stesmans, 2000), and MgO's barriers on GaN are 2.3 eV for holes and 0.1 for electrons, against a measured 1.2 and 2.8 (Supardan and colleagues, 2019)."], "quench_ps": 14.7, "partly_crystallised": false, "density_g_cm3": 3.289, "optical_permittivity_zz": 3.967, "gap_ev": {"r2scan": 3.447, "hse06": 4.632, "dielectric_dependent_pbe0": 5.418, "dielectric_dependent_pbe0_with_vibrations": 5.098}, "cations": {"Ga": {"anions_around": 4.125, "median_bond_angstrom": 1.857}, "Ti": {"anions_around": 5.0, "median_bond_angstrom": 1.876}}, "largest_force_left_ev_angstrom": 0.02, "structure_from_learned_potential": {"lattice_angstrom": [[11.839, 0.0, 0.0], [0.0, 11.839, 0.0], [0.0, 0.0, 11.839]], "sites_fractional": [["O", 0.1821, 0.7134, 0.0375], ["Ti", 0.8895, 0.9492, 0.7685], ["O", 0.4706, 0.4012, 0.7461], ["Ti", 0.9313, 0.471, 0.7925], ["Ti", 0.2247, 0.7838, 0.4492], ["O", 0.8193, 0.3944, 0.534], ["O", 0.2702, 0.4332, 0.9125], ["Ti", 0.715, 0.4036, 0.1862], ["Ga", 0.3527, 0.745, 0.6626], ["O", 0.9442, 0.9604, 0.3645], ["O", 0.7992, 0.7288, 0.0404], ["O", 0.8466, 0.7694, 0.4953], ["O", 0.8681, 0.4463, 0.1648], ["O", 0.0859, 0.7427, 0.4101], ["Ti", 0.4053, 0.1948, 0.0168], ["O", 0.9919, 0.6159, 0.1407], ["O", 0.0976, 0.3285, 0.198], ["Ti", 0.5558, 0.5531, 0.7433], ["O", 0.4299, 0.6344, 0.1978], ["O", 0.4842, 0.1146, 0.1245], ["O", 0.6179, 0.8103, 0.3979], ["Ti", 0.5198, 0.8958, 0.4782], ["O", 0.1863, 0.24, 0.703], ["Ti", 0.7295, 0.7096, 0.3833], ["O", 0.8493, 0.2152, 0.3915], ["O", 0.0722, 0.4162, 0.8014], ["Ti", 0.5884, 0.6121, 0.1531], ["Ga", 0.1978, 0.3183, 0.5658], ["O", 0.3503, 0.2513, 0.8547], ["Ti", 0.2062, 0.0836, 0.4146], ["O", 0.8698, 0.917, 0.9155], ["Ga", 0.6814, 0.4582, 0.4993], ["Ti", 0.0105, 0.0051, 0.2323], ["O", 0.2061, 0.7834, 0.6133], ["O", 0.1029, 0.0862, 0.5425], ["Ti", 0.6197, 0.9523, 0.7556], ["O", 0.4595, 0.9232, 0.2811], ["O", 0.9367, 0.123, 0.735], ["O", 0.4349, 0.6155, 0.6536], ["O", 0.5756, 0.7628, 0.1248], ["Ti", 0.1847, 0.1964, 0.195], ["O", 0.2873, 0.2471, 0.0916], ["Ti", 0.7701, 0.1201, 0.0921], ["O", 0.8961, 0.0733, 0.1608], ["Ti", 0.4444, 0.1887, 0.4991], ["O", 0.6563, 0.2317, 0.7778], ["Ti", 0.4197, 0.4128, 0.8944], ["Ti", 0.0248, 0.4637, 0.2205], ["O", 0.4575, 0.0467, 0.4609], ["O", 0.2852, 0.2093, 0.4876], ["O", 0.1193, 0.1887, 0.903], ["O", 0.5963, 0.9071, 0.6092], ["Ti", 0.1189, 0.7162, 0.1698], ["Ti", 0.7421, 0.8614, 0.987], ["O", 0.3328, 0.0678, 0.9382], ["O", 0.8461, 0.7474, 0.2864], ["O", 0.9013, 0.5369, 0.9276], ["O", 0.3509, 0.4478, 0.3156], ["O", 0.6997, 0.5282, 0.0726], ["Ti", 0.8549, 0.5877, 0.0608], ["O", 0.2998, 0.1227, 0.2847], ["O", 0.7002, 0.9863, 0.0692], ["O", 0.7199, 0.6089, 0.5056], ["O", 0.675, 0.3744, 0.3477], ["O", 0.1282, 0.0729, 0.1142], ["O", 0.5153, 0.4689, 0.4641], ["O", 0.6409, 0.8538, 0.8711], ["O", 0.403, 0.8172, 0.5307], ["O", 0.0471, 0.8544, 0.1997], ["Ti", 0.1827, 0.3164, 0.8454], ["Ti", 0.8098, 0.1967, 0.806], ["Ti", 0.4304, 0.8043, 0.1818], ["O", 0.5064, 0.5509, 0.8874], ["O", 0.4924, 0.0292, 0.7883], ["O", 0.2772, 0.4413, 0.5881], ["O", 0.8329, 0.8252, 0.7059], ["O", 0.3086, 0.7949, 0.804], ["O", 0.6297, 0.1016, 0.31], ["Ga", 0.1763, 0.0591, 0.9668], ["Ti", 0.4938, 0.3953, 0.3209], ["Ti", 0.3036, 0.5934, 0.2869], ["Ti", 0.9263, 0.3349, 0.4515], ["O", 0.4702, 0.2451, 0.3466], ["O", 0.3097, 0.6358, 0.4403], ["O", 0.8156, 0.1668, 0.9535], ["O", 0.5498, 0.4419, 0.1859], ["O", 0.8978, 0.585, 0.6884], ["O", 0.0509, 0.3096, 0.5321], ["O", 0.163, 0.563, 0.2342], ["O", 0.0914, 0.1205, 0.317], ["O", 0.1582, 0.9154, 0.9099], ["O", 0.2447, 0.03, 0.7198], ["O", 0.2663, 0.756, 0.2617], ["Ti", 0.089, 0.1056, 0.6851], ["Ga", 0.1836, 0.8841, 0.7458], ["Ga", 0.2675, 0.8133, 0.957], ["Ti", 0.3641, 0.1124, 0.7787], ["O", 0.7487, 0.0368, 0.7561], ["O", 0.7153, 0.2612, 0.1449], ["O", 0.6423, 0.4423, 0.6548], ["O", 0.6044, 0.2414, 0.5253], ["O", 0.6671, 0.6045, 0.2814], ["O", 0.6697, 0.6551, 0.7233], ["O", 0.2285, 0.9338, 0.4187], ["Ti", 0.5747, 0.2996, 0.6776], ["Ga", 0.3833, 0.5259, 0.5292], ["O", 0.4908, 0.3216, 0.9954], ["O", 0.373, 0.8558, 0.057], ["Ga", 0.6973, 0.2154, 0.3904], ["Ti", 0.7977, 0.6857, 0.6385], ["Ti", 0.4812, 0.0821, 0.2709], ["Ti", 0.945, 0.8103, 0.3823], ["O", 0.9783, 0.4546, 0.3588], ["O", 0.0429, 0.9445, 0.7183], ["O", 0.4396, 0.2003, 0.6557], ["O", 0.8513, 0.3421, 0.7885]]}, "structure_after_r2scan": {"lattice_angstrom": [[11.586, 0.183, 0.572], [0.183, 11.597, -0.027], [0.572, -0.027, 12.452]], "sites_fractional": [["O", 0.2, 0.7125, 0.0275], ["Ti", 0.8733, 0.9409, 0.7962], ["O", 0.466, 0.3828, 0.6942], ["Ti", 0.9115, 0.4818, 0.7977], ["Ti", 0.2293, 0.8077, 0.4948], ["O", 0.8755, 0.3475, 0.5224], ["O", 0.2556, 0.4334, 0.8869], ["Ti", 0.7293, 0.4122, 0.2008], ["Ga", 0.3559, 0.7487, 0.6799], ["O", 0.9212, 0.9634, 0.3517], ["O", 0.7965, 0.7301, 0.0775], ["O", 0.8298, 0.7906, 0.5122], ["O", 0.8844, 0.4522, 0.1608], ["O", 0.0901, 0.7854, 0.4517], ["Ti", 0.4081, 0.1947, 0.0261], ["O", 0.0067, 0.6166, 0.1267], ["O", 0.0875, 0.3291, 0.2308], ["Ti", 0.5455, 0.5342, 0.6988], ["O", 0.4477, 0.6505, 0.2274], ["O", 0.5002, 0.1404, 0.1282], ["O", 0.6288, 0.8, 0.4065], ["Ti", 0.5432, 0.8884, 0.5043], ["O", 0.1276, 0.2464, 0.6856], ["Ti", 0.7505, 0.6952, 0.3867], ["O", 0.872, 0.2095, 0.3478], ["O", 0.0592, 0.4388, 0.7856], ["Ti", 0.6055, 0.6193, 0.1666], ["Ga", 0.1946, 0.3066, 0.5575], ["O", 0.3184, 0.2578, 0.7878], ["Ti", 0.1965, 0.0949, 0.4222], ["O", 0.8521, 0.8955, 0.9292], ["Ga", 0.7494, 0.4358, 0.4924], ["Ti", 0.0009, 0.0075, 0.2251], ["O", 0.2044, 0.7933, 0.6438], ["O", 0.0826, 0.0674, 0.5518], ["Ti", 0.6241, 0.9223, 0.7728], ["O", 0.46, 0.9369, 0.2495], ["O", 0.9174, 0.1171, 0.758], ["O", 0.4058, 0.6028, 0.65], ["O", 0.5758, 0.7613, 0.1037], ["Ti", 0.187, 0.1991, 0.2101], ["O", 0.2891, 0.2603, 0.105], ["Ti", 0.7465, 0.1109, 0.1127], ["O", 0.8858, 0.063, 0.1462], ["Ti", 0.4625, 0.1667, 0.4973], ["O", 0.6526, 0.2348, 0.7656], ["Ti", 0.4018, 0.3929, 0.8449], ["Ti", 0.0258, 0.4787, 0.2266], ["O", 0.493, 0.0284, 0.4403], ["O", 0.3011, 0.1844, 0.5108], ["O", 0.1041, 0.2097, 0.9054], ["O", 0.616, 0.9045, 0.6198], ["Ti", 0.1259, 0.7203, 0.1561], ["Ti", 0.7105, 0.8441, 0.0102], ["O", 0.3305, 0.1011, 0.9359], ["O", 0.8935, 0.7264, 0.3184], ["O", 0.8979, 0.5635, 0.923], ["O", 0.342, 0.4596, 0.3165], ["O", 0.7083, 0.5227, 0.0799], ["Ti", 0.8658, 0.5904, 0.0632], ["O", 0.3049, 0.1377, 0.2949], ["O", 0.6779, 0.9752, 0.0836], ["O", 0.7558, 0.5921, 0.4957], ["O", 0.6975, 0.3787, 0.3599], ["O", 0.1285, 0.0935, 0.1173], ["O", 0.4913, 0.4748, 0.4668], ["O", 0.6276, 0.8319, 0.892], ["O", 0.4093, 0.8225, 0.5551], ["O", 0.0571, 0.8651, 0.1836], ["Ti", 0.1624, 0.3242, 0.8229], ["Ti", 0.7885, 0.1989, 0.8312], ["Ti", 0.424, 0.8149, 0.1703], ["O", 0.5006, 0.5232, 0.8373], ["O", 0.4831, 0.9984, 0.7941], ["O", 0.2352, 0.4487, 0.5778], ["O", 0.803, 0.8261, 0.7255], ["O", 0.3122, 0.8031, 0.8144], ["O", 0.652, 0.105, 0.2761], ["Ga", 0.1684, 0.0864, 0.9719], ["Ti", 0.4851, 0.404, 0.3383], ["Ti", 0.3, 0.6142, 0.2955], ["Ti", 0.9667, 0.3094, 0.4042], ["O", 0.4814, 0.2442, 0.3594], ["O", 0.2989, 0.6583, 0.4421], ["O", 0.7705, 0.164, 0.9709], ["O", 0.5622, 0.454, 0.2125], ["O", 0.8709, 0.5852, 0.691], ["O", 0.1119, 0.2641, 0.4464], ["O", 0.1577, 0.5791, 0.2462], ["O", 0.0951, 0.096, 0.3145], ["O", 0.1615, 0.9353, 0.9259], ["O", 0.2376, 0.0378, 0.7273], ["O", 0.2675, 0.7628, 0.23], ["Ti", 0.0704, 0.0965, 0.6882], ["Ga", 0.1793, 0.8919, 0.7747], ["Ga", 0.2776, 0.8301, 0.9622], ["Ti", 0.3688, 0.1039, 0.7695], ["O", 0.7273, 0.0294, 0.7956], ["O", 0.7275, 0.2713, 0.1591], ["O", 0.6629, 0.4256, 0.6254], ["O", 0.6286, 0.2175, 0.5072], ["O", 0.6986, 0.6112, 0.2753], ["O", 0.634, 0.6649, 0.6848], ["O", 0.2543, 0.9486, 0.437], ["Ti", 0.5913, 0.2809, 0.6513], ["Ga", 0.3519, 0.5329, 0.528], ["O", 0.4717, 0.3048, 0.9432], ["O", 0.3794, 0.8761, 0.0505], ["Ga", 0.7139, 0.2107, 0.3665], ["Ti", 0.7829, 0.6968, 0.6389], ["Ti", 0.4889, 0.0899, 0.2648], ["Ti", 0.9458, 0.8261, 0.4119], ["O", 0.9567, 0.4675, 0.3572], ["O", 0.0338, 0.9364, 0.7449], ["O", 0.4688, 0.1598, 0.6465], ["O", 0.8371, 0.3475, 0.8198]]}, "run_times": ["r²SCAN and HSE06 on the channel's crystal in our DFT code (4 atoms): 11 s on 16 vCPUs (Intel Xeon).", "melt and quench of the insulator on the channel with PET-MAD, 10 runs (293 atoms): 1,425 to 4,630 s each on 16 vCPUs (AMD EPYC).", "r²SCAN relaxation of the stack in our DFT code, 10 runs (383 atoms): 348 to 1,400 s each on 16 vCPUs (AMD EPYC, Intel Xeon).", "melt, quench and vibrations of the glass with PET-MAD, on its energy's gradient, 6 runs (116 atoms): 4,272 to 4,612 s each on 4 vCPUs (AMD EPYC).", "r²SCAN relaxation of the glass in our DFT code, 6 runs (116 atoms): 158 to 660 s each on 16 vCPUs (AMD EPYC).", "levels of the glass in our DFT code, once with HSE06 and twice with dielectric-dependent PBE0, 6 runs (116 atoms): 365 to 1,112 s each on 16 vCPUs (AMD EPYC, Intel Xeon)."]}